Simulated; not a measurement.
{"material": "amorphous Si₀.₇Tm₀.₃O₁.₈₅ on GaN", "family": "amorphous insulators on GaN and silicon carbide", "design": {"channel": "GaN", "host": "Si", "guest": "Tm", "share": 0.3, "nitrogen": 0}, "what": "one cell of amorphous Si₀.₇Tm₀.₃O₁.₈₅", "formula": "Tm12O74Si28", "method": "Quenched from the melt with the learned potential PET-MAD, which also gave the vibrations, and relaxed with its cell in r²SCAN (our DFT code). The gap with vibrations is from one snapshot, so its difference from the gap at rest is noisy. A gap is at Γ. It passes over one filled level for every 20 anions, and up to as many empty ones that are spread over fewer than ten atoms. The optical permittivity is from r²SCAN in VASP.", "check_against_measurements": {"summary": "Barriers for holes were compared with 18 photoemission values from three groups, mostly of simple oxides on GaN. A change of insulator within one group's values was 0.63 eV off, against 1.03 eV for predicting no change, but among the metal oxides alone it was hardly better than predicting no change. Barriers for electrons failed the same check (1.6 eV off, no better than no change), and oxynitrides, the interface's own dipole and the other properties are unchecked.", "properties": {"barrier for holes": {"bar": "missed, with an error in a change of 0.63 eV, where 0.5 was allowed and predicting no change gives 1.03", "least_change_taken_as_resolved": "0.65 eV"}}, "failed": {"barrier for electrons": "an error in a change of 1.63 eV, against a bar of 0.50 and 1.60 for predicting no change"}}, "known_limit": "Against 12 measured cases on GaN and SiC, ten of this method's conduction edges were within about 0.8 eV, as often high as low. MgO's was about 3 eV too low, and that of an oxide of Al and Ti 1.5 eV too high. So a change in the barrier for electrons between insulators was no better than predicting none. Where our DFT code holds a lanthanide's 4f shell in the core, it uses pslibrary's PAW files with an added f projector. That projector was set by agreement with VASP, so a repeat in VASP isn't wholly independent.", "caveats": ["The learned potential treated Tm as Lu. DFT has Tm with its 4f shell in the core, so the edges leave out any 4f levels.", "By our own rule, a cell is partly crystallised if its cations' strongest Bragg peak is over half a perfect crystal's. Glassy ones have 0.15 to 0.4 of it, and some lie between.", "The hybrid's gaps of these glasses can miss those of real films by about 2 eV either way. Silica's is 9.9 eV against a measured 8.9 (Afanas'ev and Stesmans, 2000), and MgO's barriers on GaN are 2.3 eV for holes and 0.1 for electrons, against a measured 1.2 and 2.8 (Supardan and colleagues, 2019)."], "quench_ps": 13.8, "partly_crystallised": false, "density_g_cm3": 3.771, "optical_permittivity_zz": 2.365, "gap_ev": {"r2scan": 4.976, "hse06": 6.063, "dielectric_dependent_pbe0": 8.529, "dielectric_dependent_pbe0_with_vibrations": 8.348}, "cations": {"Si": {"anions_around": 4.0, "median_bond_angstrom": 1.626}, "Tm": {"anions_around": 5.917, "median_bond_angstrom": 2.233}}, "largest_force_left_ev_angstrom": 0.041, "structure_from_learned_potential": {"lattice_angstrom": [[12.094, 0.0, 0.0], [0.0, 12.094, 0.0], [0.0, 0.0, 12.094]], "sites_fractional": [["O", 0.4048, 0.9931, 0.8484], ["Si", 0.9554, 0.7063, 0.6367], ["O", 0.2918, 0.5241, 0.9188], ["O", 0.2805, 0.3705, 0.1028], ["Si", 0.7492, 0.3497, 0.1472], ["O", 0.0993, 0.6092, 0.2277], ["Tm", 0.6777, 0.7606, 0.9283], ["O", 0.7195, 0.5771, 0.3888], ["Si", 0.1868, 0.6694, 0.1413], ["O", 0.068, 0.2381, 0.9977], ["O", 0.9228, 0.0255, 0.9678], ["Si", 0.5956, 0.5335, 0.0978], ["O", 0.8716, 0.4314, 0.4511], ["Tm", 0.2905, 0.935, 0.5344], ["O", 0.6927, 0.4329, 0.5779], ["O", 0.7213, 0.34, 0.7993], ["Si", 0.7973, 0.994, 0.95], ["Si", 0.5022, 0.8104, 0.2776], ["O", 0.5584, 0.7972, 0.8085], ["Tm", 0.1873, 0.3806, 0.964], ["O", 0.9894, 0.021, 0.7326], ["O", 0.3589, 0.3071, 0.3129], ["O", 0.1962, 0.8754, 0.4002], ["O", 0.5477, 0.8743, 0.0238], ["O", 0.0104, 0.4391, 0.021], ["Tm", 0.6692, 0.1775, 0.7885], ["O", 0.9197, 0.2979, 0.8696], ["O", 0.7874, 0.2413, 0.5098], ["Tm", 0.3259, 0.2361, 0.6899], ["O", 0.3631, 0.0546, 0.6434], ["O", 0.446, 0.2346, 0.1322], ["Tm", 0.5229, 0.3875, 0.5415], ["O", 0.8862, 0.3654, 0.6599], ["O", 0.8536, 0.6631, 0.965], ["O", 0.5597, 0.7154, 0.3483], ["O", 0.9961, 0.7888, 0.3315], ["O", 0.9197, 0.7218, 0.7672], ["Si", 0.2693, 0.8688, 0.2902], ["Tm", 0.0584, 0.0906, 0.8867], ["O", 0.8537, 0.2953, 0.0819], ["O", 0.2508, 0.337, 0.8108], ["Si", 0.1762, 0.6346, 0.5604], ["Si", 0.8537, 0.134, 0.5608], ["O", 0.0883, 0.0649, 0.3279], ["Si", 0.8091, 0.3688, 0.5512], ["Si", 0.2972, 0.9174, 0.8801], ["Tm", 0.3173, 0.4929, 0.743], ["O", 0.5734, 0.9896, 0.7019], ["O", 0.1305, 0.9997, 0.5645], ["O", 0.2379, 0.5247, 0.5918], ["O", 0.7235, 0.638, 0.7904], ["Si", 0.3276, 0.2799, 0.1825], ["O", 0.7848, 0.1051, 0.675], ["O", 0.7425, 0.9262, 0.0616], ["Si", 0.4346, 0.7997, 0.0386], ["Si", 0.847, 0.3778, 0.7881], ["O", 0.5116, 0.1553, 0.321], ["O", 0.8017, 0.4251, 0.2462], ["O", 0.7163, 0.0966, 0.926], ["Si", 0.5879, 0.5843, 0.3515], ["Si", 0.5709, 0.8528, 0.6914], ["O", 0.3965, 0.8602, 0.3476], ["Si", 0.8503, 0.6279, 0.8361], ["Si", 0.209, 0.0875, 0.2842], ["O", 0.6626, 0.2597, 0.1954], ["O", 0.187, 0.984, 0.8924], ["O", 0.861, 0.6294, 0.5818], ["O", 0.076, 0.6522, 0.647], ["O", 0.5855, 0.0725, 0.1257], ["O", 0.5986, 0.8944, 0.2373], ["O", 0.3284, 0.8684, 0.0021], ["O", 0.5739, 0.5268, 0.2327], ["Si", 0.3729, 0.5717, 0.0116], ["Si", 0.0354, 0.6646, 0.3367], ["O", 0.4788, 0.496, 0.0423], ["O", 0.1172, 0.6377, 0.4393], ["O", 0.1053, 0.6791, 0.0372], ["O", 0.2965, 0.5983, 0.1191], ["O", 0.4474, 0.8351, 0.6256], ["Si", 0.5523, 0.1821, 0.194], ["O", 0.4304, 0.3861, 0.6777], ["Si", 0.3584, 0.7498, 0.6884], ["Si", 0.4565, 0.048, 0.7391], ["O", 0.4301, 0.6872, 0.9688], ["Si", 0.8276, 0.5048, 0.3505], ["O", 0.4286, 0.2418, 0.5089], ["Si", 0.6211, 0.9462, 0.115], ["O", 0.4131, 0.6365, 0.7174], ["O", 0.5196, 0.5328, 0.4518], ["O", 0.4886, 0.1757, 0.7631], ["O", 0.301, 0.1065, 0.3922], ["Si", 0.4004, 0.201, 0.3867], ["O", 0.2659, 0.982, 0.2214], ["O", 0.6387, 0.6514, 0.0607], ["Tm", 0.0172, 0.9357, 0.4288], ["O", 0.6855, 0.4361, 0.0678], ["O", 0.861, 0.0137, 0.502], ["O", 0.9552, 0.8274, 0.5817], ["O", 0.9233, 0.588, 0.3086], ["Tm", 0.8424, 0.9267, 0.6813], ["O", 0.4396, 0.7676, 0.1682], ["O", 0.1557, 0.1588, 0.7181], ["Si", 0.958, 0.3147, 0.9986], ["O", 0.2313, 0.1864, 0.1973], ["O", 0.2259, 0.7753, 0.2097], ["Si", 0.0697, 0.0887, 0.6463], ["O", 0.2939, 0.8208, 0.7832], ["O", 0.8891, 0.5017, 0.8214], ["O", 0.677, 0.8085, 0.6223], ["Tm", 0.698, 0.6262, 0.6133], ["O", 0.7797, 0.8997, 0.8521], ["O", 0.2635, 0.7444, 0.5846], ["Tm", 0.9651, 0.5956, 0.0837], ["O", 0.9841, 0.1686, 0.5764]]}, "structure_after_r2scan": {"lattice_angstrom": [[11.843, -0.484, 0.247], [-0.484, 12.535, -0.013], [0.247, -0.013, 11.881]], "sites_fractional": [["O", 0.3837, 0.9838, 0.8486], ["Si", 0.9215, 0.7083, 0.6233], ["O", 0.3203, 0.5261, 0.9124], ["O", 0.2841, 0.3403, 0.0827], ["Si", 0.761, 0.3724, 0.1409], ["O", 0.0759, 0.5913, 0.2255], ["Tm", 0.6724, 0.7727, 0.9441], ["O", 0.7534, 0.6016, 0.3428], ["Si", 0.1776, 0.6557, 0.1443], ["O", 0.0589, 0.2495, 0.9704], ["O", 0.9172, 0.0484, 0.9703], ["Si", 0.5995, 0.5495, 0.122], ["O", 0.7592, 0.4116, 0.4381], ["Tm", 0.3003, 0.9374, 0.5312], ["O", 0.6591, 0.2814, 0.5813], ["O", 0.7073, 0.3449, 0.8042], ["Si", 0.7912, 0.0086, 0.9447], ["Si", 0.5077, 0.8078, 0.2918], ["O", 0.555, 0.8148, 0.819], ["Tm", 0.1943, 0.3864, 0.9521], ["O", 0.9955, 0.0185, 0.7389], ["O", 0.3377, 0.2917, 0.2969], ["O", 0.1947, 0.8639, 0.4073], ["O", 0.5382, 0.8922, 0.0392], ["O", 0.0201, 0.4461, 0.992], ["Tm", 0.6675, 0.184, 0.7648], ["O", 0.9193, 0.3215, 0.836], ["O", 0.8504, 0.2297, 0.4728], ["Tm", 0.3368, 0.2432, 0.6856], ["O", 0.3688, 0.0625, 0.6378], ["O", 0.4643, 0.2378, 0.1256], ["Tm", 0.5409, 0.3791, 0.515], ["O", 0.8577, 0.3791, 0.6341], ["O", 0.8469, 0.6633, 0.9655], ["O", 0.5729, 0.7221, 0.3584], ["O", 0.9952, 0.7483, 0.3553], ["O", 0.9093, 0.7215, 0.761], ["Si", 0.2745, 0.8462, 0.299], ["Tm", 0.0724, 0.0824, 0.8938], ["O", 0.8458, 0.3168, 0.0534], ["O", 0.2562, 0.3511, 0.7919], ["Si", 0.1693, 0.6402, 0.5618], ["Si", 0.8901, 0.1321, 0.5483], ["O", 0.0965, 0.0278, 0.3039], ["Si", 0.7851, 0.323, 0.5348], ["Si", 0.2818, 0.8951, 0.8922], ["Tm", 0.3399, 0.4998, 0.7325], ["O", 0.5682, 0.0116, 0.716], ["O", 0.1386, 0.993, 0.5646], ["O", 0.2202, 0.5452, 0.6238], ["O", 0.6983, 0.6499, 0.811], ["Si", 0.3324, 0.2581, 0.1627], ["O", 0.8022, 0.1135, 0.659], ["O", 0.7383, 0.9449, 0.0647], ["Si", 0.4301, 0.8036, 0.0536], ["Si", 0.8319, 0.3913, 0.7703], ["O", 0.5144, 0.1862, 0.3307], ["O", 0.8425, 0.4449, 0.2285], ["O", 0.7123, 0.0983, 0.9052], ["Si", 0.6166, 0.6025, 0.3627], ["Si", 0.5644, 0.881, 0.7062], ["O", 0.3978, 0.8438, 0.3688], ["Si", 0.8313, 0.6332, 0.8348], ["Si", 0.224, 0.0559, 0.2668], ["O", 0.6748, 0.2826, 0.2019], ["O", 0.1674, 0.9494, 0.9063], ["O", 0.8046, 0.6442, 0.5883], ["O", 0.04, 0.6552, 0.6016], ["O", 0.5976, 0.0851, 0.1482], ["O", 0.598, 0.9044, 0.2507], ["O", 0.318, 0.8512, 0.0142], ["O", 0.5665, 0.5305, 0.2592], ["Si", 0.3839, 0.5774, 0.0177], ["Si", 0.045, 0.6351, 0.3567], ["O", 0.4838, 0.5097, 0.06], ["O", 0.1611, 0.6275, 0.4256], ["O", 0.1059, 0.6741, 0.0365], ["O", 0.2856, 0.5873, 0.1167], ["O", 0.4407, 0.8571, 0.6389], ["Si", 0.5638, 0.1978, 0.1995], ["O", 0.452, 0.3985, 0.6589], ["Si", 0.3562, 0.7545, 0.6904], ["Si", 0.442, 0.056, 0.7483], ["O", 0.4465, 0.6954, 0.9825], ["Si", 0.8285, 0.5, 0.3553], ["O", 0.3973, 0.2581, 0.5026], ["Si", 0.619, 0.9624, 0.1285], ["O", 0.4346, 0.6561, 0.6922], ["O", 0.5797, 0.5554, 0.4874], ["O", 0.4746, 0.1796, 0.7798], ["O", 0.3038, 0.0932, 0.3812], ["Si", 0.3853, 0.2054, 0.381], ["O", 0.292, 0.9532, 0.2232], ["O", 0.6438, 0.6695, 0.0933], ["Tm", 0.0199, 0.9108, 0.4254], ["O", 0.6931, 0.4639, 0.0839], ["O", 0.8892, 0.0133, 0.4966], ["O", 0.9337, 0.8295, 0.5776], ["O", 0.9514, 0.5372, 0.3969], ["Tm", 0.8402, 0.9374, 0.6782], ["O", 0.4374, 0.7661, 0.1838], ["O", 0.1766, 0.1433, 0.7313], ["Si", 0.9561, 0.3265, 0.9656], ["O", 0.2539, 0.1447, 0.1685], ["O", 0.2212, 0.7527, 0.223], ["Si", 0.0876, 0.0802, 0.6503], ["O", 0.2901, 0.7941, 0.8029], ["O", 0.865, 0.5143, 0.8062], ["O", 0.6683, 0.8404, 0.6288], ["Tm", 0.6383, 0.6651, 0.6422], ["O", 0.78, 0.9061, 0.8565], ["O", 0.2586, 0.7499, 0.5927], ["Tm", 0.9555, 0.5835, 0.0677], ["O", 0.0207, 0.1667, 0.5809]]}, "run_times": ["r²SCAN and HSE06 on the channel's crystal in our DFT code (4 atoms): 11 s on 16 vCPUs (Intel Xeon).", "melt, quench and vibrations of the glass with PET-MAD, 6 runs (114 atoms): 1,681 to 2,098 s each on 4 vCPUs (AMD EPYC, Intel Xeon).", "r²SCAN relaxation of the glass in our DFT code, 6 runs (114 atoms): 259 to 914 s each on 16 vCPUs (AMD EPYC, Intel Xeon).", "levels of the glass in our DFT code, once with HSE06 and twice with dielectric-dependent PBE0, 6 runs (114 atoms): 216 to 539 s each on 16 vCPUs (AMD EPYC, Intel Xeon).", "melt and quench of the insulator on the channel with PET-MAD, 10 runs (291 atoms): 1,097 to 1,828 s each on 16 vCPUs (AMD EPYC, Intel Xeon).", "r²SCAN relaxation of the stack in our DFT code, 10 runs (381 atoms): 463 to 1,417 s each on 16 vCPUs (AMD EPYC, Intel Xeon)."]}